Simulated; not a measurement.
{"formula": "Sr2Mn2O5", "space_group": "Pbam", "property": "magnetic ordering temperature, exchange couplings and magnons", "method": {"name": "r²SCAN linear response, with a classical Monte Carlo", "program": "The DFT code and UppASD 6.0.2"}, "notes": ["The spins are turned slightly, with all the electrons free to relax, and the energy is mapped on E = −Σ J e·e over pairs of unit vectors, so a positive J favours parallel spins.", "The magnons are from linear spin-wave theory without anisotropy.", "The response leaves out the U with which the crystal was relaxed.", "The Curie–Weiss temperature is much rougher than an ordering temperature, and can have the wrong sign where couplings compete.", "A coupling's neighbours are the number of such pairs that an atom of its first site has, on average.", "With the same couplings, quantum spins S would have mean-field and Curie–Weiss temperatures (S + 1)/S times as large as these classical ones.", "An element's sites are numbered as they come in the structure.", "The remaining notes are on the crystal's structure and ground state.", "In our tests on oxides, the gap in r²SCAN with a U missed measured ones by 0.5 eV on average, and was about as often too wide as too narrow.", "r²SCAN+U can choose the wrong magnetic order, or give one to a crystal that really has none."], "values": {"neel_temperature_K": 342, "mean_field_temperature_K": 486, "curie_weiss_temperature_K": -138, "model_keeps_the_order": true, "magnon_bandwidth_meV": 88, "fastest_magnon_speed_km_per_s": 17, "mean_spins_with_what_they_induce_μB": {"Mn": 3.87}, "chief_couplings": [{"pair": "Mn–Mn", "distance_Å": 3.69, "neighbours": 1, "spins": "opposed", "J_meV": -19.4}, {"pair": "Mn–Mn", "distance_Å": 3.82, "neighbours": 2, "spins": "opposed", "J_meV": -18.5}, {"pair": "Mn–Mn", "distance_Å": 3.9, "neighbours": 1, "spins": "opposed", "J_meV": -21.7}, {"pair": "Mn–Mn", "distance_Å": 3.92, "neighbours": 2, "spins": "parallel", "J_meV": 24.2}, {"pair": "Mn–Mn", "distance_Å": 5.47, "neighbours": 4, "spins": "opposed", "J_meV": -1.1}, {"pair": "Mn–Mn", "distance_Å": 7.61, "neighbours": 2, "spins": "opposed", "J_meV": -1.7}, {"pair": "Mn–Mn", "distance_Å": 7.81, "neighbours": 2, "spins": "opposed", "J_meV": 2.9}]}, "structure": {"cell": {"a": 5.518, "b": 10.771, "c": 3.816}, "sites": [["Sr", "4g", 0.2105, 0.1359, 0], ["Mn", "4h", 0.2369, 0.3793, 0.5], ["O", "2b", 0, 0, 0.5], ["O", "4g", 0.2111, 0.3961, 0], ["O", "4h", 0.0318, 0.7276, 0.5]], "relaxed_in": "r²SCAN+U (U = 1.7 eV on Mn)", "starting_structure": "a measured one from the Crystallography Open Database"}, "measured": ["The measured magnetic order is antiferromagnetic, in a pattern doubling the 3.8 Å axis, at 20 K, by neutron diffraction, on a powder (Mori et al., Journal of Alloys and Compounds, 2000).", "The measured Néel temperature is 375 K, by neutron diffraction, on a powder (Mori et al., Journal of Alloys and Compounds, 2000).", "A real order can be non-collinear, or repeat over a longer distance than any of the few arrangements that are calculated."], "ground_state": {"method": "r²SCAN+U", "program": "dft", "energy_above_hull_meV_per_atom": 0, "magnetic_order": "antiferromagnetic"}, "notes_on_the_results": {"notes": ["In this calculation it is an insulator. The moment on O3 (0.13 μB) counts as induced, and not as a spin. Induced moments are by Hirshfeld's partitioning.", "All of one atom's couplings add up to: Mn +126 meV. In such a sum each counts as positive where it favours this order. The model fades them out between 7 and 14 Å, and each sum is of the faded ones, though the chief couplings are given whole. In the model, parallel spins lie 81 meV per spin above this order, with the structure held.", "In the model this order is stable against every small turn, so no spiral, canting or other order lies lower.", "The response is on a k-mesh of 54 points, with a smearing of 0.05 eV.", "For Cr, Mn, Fe and Ni, r²SCAN's couplings are usually too strong (judging by Alaei et al., arXiv:2504.15764). Classical spins order too low, which partly hides that in the temperature."]}, "run_times": {"this_property": ["r²SCAN single point (36 atoms, 36 k-points, spin-polarised, light settings): 15 s on 16 vCPUs (AMD EPYC).", "r²SCAN single point with exchange couplings (36 atoms, 54 k-points, spin-polarised): 13 min on 16 vCPUs (Intel Xeon).", "UppASD, classical Heisenberg Monte Carlo temperature scan with the model's ground state and spin waves (8 spins and 796 couplings per cell, supercells of some thousands of spins): 2.1 min on 2 vCPUs (AMD EPYC).", "Together these used 3.6 vCPU-hours."]}}